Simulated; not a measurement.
{"formula": "WOCl4", "space_group": "I4", "property": "the optical frequencies, with the atoms that move in each", "method": {"name": "lattice dynamics at Γ, starting from the crystal as relaxed in PBE", "program": "our DFT code", "run_in": "PBE", "as_run": ["Our DFT code calculated the vibrations at Γ by perturbation theory in PBE, for the relaxed crystal."], "in_general": "The harmonic frequencies at the zone centre of the primitive cell are calculated in the ground state's own method and magnetic order, for a metal or an insulator. They leave out the longitudinal shift, anharmonicity and the rest of the zone, so they can't show that a crystal is stable. Against 15 or more crystals' measurements, r²SCAN's and HSE06's highest frequency was typically 2 or 3% off, more if soft. Our DFT code gives the force constants, or VASP the forces on displaced atoms, from which our own scripts take them. The scripts impose the crystal's symmetry and the acoustic sum rule, and find the modes."}, "notes": ["Our DFT code calculated the vibrations at Γ by perturbation theory in PBE, for the relaxed crystal."], "caution": "Some of these results are doubtful; see the notes after them.", "values": {"lowest_optical_vibration_at_Γ_in_cm⁻¹": 21, "highest_vibration_at_Γ_without_the_longitudinal_shift_in_cm⁻¹": 815}, "structure": {"cell": {"a": 9.645, "c": 3.994}, "sites": [["W", "2a", 0, 0, 0], ["O", "2a", 0, 0, 0.435], ["Cl", "8c", 0.0524, 0.7691, 0.9212]], "relaxed_in": "PBE", "starting_structure": "a measured one from the Crystallography Open Database"}, "notes_on_the_results": {"notes": ["Optical vibrations at Γ in cm⁻¹, each with the element that has the largest share of its kinetic energy: 21 (100% Cl), 95 (100% Cl), 115 (×2, 95% Cl), 133 (×2, 84% Cl), 164 (60% Cl), 202 (100% Cl), 316 (100% Cl), 331 (×2, 87% O), 356 (×2, 78% Cl), 380 (98% Cl), 815 (94% O). In a polar crystal these are the transverse frequencies.", "Each element's frequency in cm⁻¹, if one of its atoms moved in every primitive cell, all in step, with the other atoms held, as a root mean square over sites and directions: W 210, O 523 and Cl 217. That leaves out the forces between an atom and its own copies, the nearest 4.0 Å away, so an atom that moved alone could be far faster. The root mean square of all the frequencies at Γ, with the three acoustic ones as zero, is 291 cm⁻¹."], "on_the_method": {"caveats": ["Its layers, chains or molecules are all but unbound in this functional, so its volume probably depends on where the relaxation stopped."]}}, "run_times": {"this_calculation": ["Our DFT code, PBE DFPT Γ-point phonons with their ground state (6 atoms, 81 k-points): 25 s on 4 vCPUs (AMD EPYC)."]}}